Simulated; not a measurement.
{"formula": "CsTaB2O6", "space_group": "Pmn2_1", "property": "point defect", "of": {"defect": "interstitial Cs"}, "method": {"name": "HSE06 supercell at one k-point, with the atoms held where r²SCAN left them after a search in PBEsol, and corrected for its size", "program": "VASP 6.6.1, with our DFT code for the band gap and the permittivities, and pydefect 0.10.1 for the correction"}, "notes": ["Charges from +1 to −1 were calculated, in a supercell of 80 atoms whose images lie 10.9 Å apart. There, at one mean-value k-point, away from Γ, VASP relaxed six defect structures with PBEsol, and then, with r²SCAN, the best at each charge that the defect held. A relaxation stops, often at its first step in the second functional, once it is predicted to gain under 4 meV more in the first or 8 meV in the second, and that gain is counted. One that runs out of steps may have up to 50 meV left. The size correction (after Kumagai and Oba) uses a static permittivity of 10 to 22 by axis.", "Only its likeliest places were calculated, so a lower one may have been missed. Only the nearest neighbours are listed, so longer bonds may be left out.", "In such a compound of Ta, HSE06's gap may be too wide as well as too narrow, and the levels' depths err with it.", "The remaining notes are on the crystal's structure and ground state.", "In a wide-gap oxide of Ti, V, Nb, Ta, Mo or W, the gap in r²SCAN is typically 0 to 15% below the measured edge of absorption, by our tests."], "caution": "Some of these results are doubtful; see the notes after them.", "structure": {"cell": {"a": 7.606, "b": 3.91, "c": 9.834}, "sites": [["Cs", "2a", 0, -0.0164, 0], ["Ta", "2a", 0, 0.5592, 0.3852], ["B", "4b", 0.1626, 0.4938, 0.6741], ["O", "2a", 0, 0.0382, 0.3827], ["O", "2a", 0, 0.4806, 0.7402], ["O", "4b", 0.1756, 0.5334, 0.5378], ["O", "4b", 0.1914, 0.5368, 0.2517]], "relaxed_in": "r²SCAN", "starting_structure": "a measured one from the Crystallography Open Database"}, "values": {"host_band_gap_eV": 4.94, "stable_charges": [1, 0], "further_charges_may_be_stable": true, "transition_levels": [{"charges": "+1/0", "above_valence_band_eV": null, "below_conduction_band_eV": null}]}, "ground_state": {"method": "r²SCAN", "program": "our DFT code", "energy_above_hull_meV_per_atom": 0, "magnetic_order": "none"}, "notes_on_the_results": {"notes": ["VASP then ran HSE06 on two of the defect's structures and on the perfect cell, with the atoms held. Those are the states that were stable in r²SCAN or might become so, and the hybrid hasn't tested any other charge. The valence-band top is the perfect cell's highest level, moved by r²SCAN's step from its k-point to the true top, and the gap of 4.9 eV is HSE06's by our DFT code. These values leave out spin–orbit coupling, which narrows the ground state's gap by 0.05 eV.", "As the Fermi level rises through the gap, the defect's charge goes from +1 to 0. (+1/0) isn't settled: at a charge of 0, the study in r²SCAN, with self-interaction taken out, traps its electron, and the hybrid binds it less than that study does, and by under 0.6 eV if at all, on a structure from that study. It isn't known whether the defect can turn negative.", "Counting from the valence-band top, the study from r²SCAN's energies, in the same gap, has (+1/0) at 4.48 eV. That study's energy at a charge of 0 isn't plain r²SCAN's, whose self-interaction tends to spread a carrier. The trapped electron's energy is taken from its orbital, as calculated in the same structure without that carrier.", "At a charge of +1, it has 4 B at 2.80 to 3.00 Å, 10 O at 2.94 to 3.30 Å and 1 Cs at 3.43 Å, and 2 O atoms have moved 0.9 to 1.1 Å away from it.", "With self-interaction taken out, the study in r²SCAN traps an electron 0.45 eV from the conduction-band bottom, at a charge of 0. Methods can differ by half an eV or more on such a carrier, even on one structure.", "These further numbers aren't settled. A state at a charge of 0 isn't counted, since a carrier is bound less than in r²SCAN with its self-interaction taken out. If it is counted, then by HSE06's own states, at +1 and 0, (+1/0) lies 0.02 eV below the conduction-band bottom. The energy of so spread an electron depends on the cell. At its one k-point, the perfect crystal's lowest empty level lies 0.35 eV above the conduction-band bottom, and the electron gains up to 0.11 eV by exchange with itself.", "No starting structure put a second electron into the first one's distortion, so a state with two may lie lower than any here, which would deepen its level or add one."], "on_the_method": {"known_error": "This sort of defect wasn't checked systematically, but donors' levels deeper than 0.1 eV were 0.3 eV from measured ones on average, and anion vacancies' 0.5 eV."}}, "run_times": {"this_property": ["Our DFT code, r²SCAN single point (20 atoms, 36 k-points): 14 s on 4 vCPUs (AMD EPYC).", "Our DFT code, HSE06 single point with band energies (20 atoms, 20 k-points, bands at 3 k-points): 68 s on 16 vCPUs (AMD EPYC).", "Our DFT code, r²SCAN single point with band energies (20 atoms, 72 k-points, bands at 4 k-points): 21 s on 4 vCPUs (AMD EPYC).", "Our DFT code, r²SCAN DFPT Γ-point phonons, permittivity and Born charges with their ground state (20 atoms, 36 k-points, further k-points of its own for the field's response): 64 s on 16 vCPUs (AMD EPYC).", "pydefect, finite-size charge corrections, 15 runs: 2 to 5 s each on 4 vCPUs (AMD EPYC), summing to 51 s.", "Its runs, timed or not, include those on the perfect crystal, and the semilocal search for the defect's structures."]}}